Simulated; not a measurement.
{"step": "Si–O + HF → Si–F + H–O", "site": "one of the stack's own Si–O bonds", "place": "0.6 Å into the amorphous SiO₂ from interface 1, monoclinic HfO₂(001) under amorphous SiO₂", "stack": "monoclinic HfO₂(001) on amorphous SiO₂", "series": ["the reactions of one bond (at Si171–O248, one of the stack's own Si–O bonds) in a stack of monoclinic HfO₂(001) on amorphous SiO₂, by the reagent", "the step X–Y + HF → X–F + H–Y (X and Y are the bond's own atoms), at the bonds of one interface in a stack of monoclinic HfO₂(001) on amorphous SiO₂, at interface 1, monoclinic HfO₂(001) under amorphous SiO₂"], "model": "The clean cell has 267 atoms and is 11.5 × 11.6 Å in the plane. It repeats 13 Å of monoclinic HfO₂ and 14 Å of amorphous SiO₂, with no vacuum. The periodic stack has 13 Å of monoclinic HfO₂(001), at its own lattice, and 14 Å of amorphous SiO₂, with two abrupt interfaces and no hydrogen. The glass was melted and quenched between the crystal's faces, with springs to keep the crystal whole, on the learned potential NEP89, and then annealed on the learned potential PET-MAD, while a restraint kept the layers from polarising along the normal. This one was chosen from 8 that r²SCAN relaxed, by their energies, gaps, built-in fields and odd coordinations. r²SCAN aged it by keeping whichever of 377 local disturbances lowered it, and relaxed its atoms and its period. It is one model of many possible local structures.", "method": "Plane-wave PAW DFT in our DFT code, with waves that fade out about a cutoff of 510 eV and end at 561, the one k-point (¼, ¼, ¼) and 0.01 eV of Gaussian smearing. A model of springs sketched routes for this step, with its possible partners and the sides from which they meet. PET-MAD and another learned potential followed those, and proposed 4 routes. The meta-GGA r²SCAN took a single point at each one's top, and relaxed the ends of each, with all atoms free in a fixed lattice. It ran a climbing-image nudged elastic band of five inner images on 3 of them, and the one with about the lowest top is given, with a preference for the named bonds and for low ends. The screened hybrid HSE06 then relaxed that route's ends and band again. The values in the double range-separated hybrid HISS are single points on HSE06's structures. The values in r²SCAN+rVV10 and the GGA RPBE are single points on r²SCAN's structures. The periodic images of each stage's fitted dipole are removed by this study's own model of layered dielectrics. Every functional's start, top and end were solved with a search for lower electronic states. This is one step at one site of one model, and another mechanism can be lower. The energies have no vibrations, tunnelling or temperature.", "known_errors": "Against 10 measured activation energies of H₂'s reaction with dangling bonds and of the H's loss, with zero-point terms, HSE06 was 0.35 eV off on average (16% of their size). That missed our marks, but beat predicting no change between like cases. The others' mean misses were: HISS 0.36 eV (17%), r²SCAN 0.39 eV (18%). At the Si and Ge of a channel, its barriers counted from H₂ in the gas were on average 0.33 eV too low (21%), and its energies to free an H atom 0.48 eV too high (18%). Some of the measured barriers count from H₂ dissolved in the oxide, which could move that first error by 0.1 eV (6%) either way. Those are all in Si, SiGe, SiC or SiO₂, and no other material's, passivant's or step's energy was checked. In 162 cases drawn at random, a wider search from another seed found a top over 0.1 eV lower in r²SCAN for 11, by up to 1.05 eV (65% of its barrier). In 124 cases, VASP's r²SCAN barrier on the same structures differed by 0.01 eV on average (0.9%).", "notes": ["In HSE06 and r²SCAN the step between the relaxed ends differs from its name, as O133–Si171 also forms.", "In HSE06 and r²SCAN the program warned that an end may lie above its minimum, which would make the barrier from it too low.", "In r²SCAN the path dips at least 0.07 eV under its end on that side of the top, so the barrier from that dip is higher."], "conventions": "The reaction energy is the end's less the start's. Each is this route's own local minimum, with the reactants or the products side by side, and their lowest form can lie well under it. Atoms keep their numbers in the clean stack, but for added ones and the site's own H, which follow those, and z runs across the layers. Each near atom is given in one periodic image, so a bond may cross the cell's edge. An IAO charge is an atom's charge in our DFT code's intrinsic atomic orbitals.", "bonds_in_HSE06": {"broken": ["Si171–O248", "F268–H269"], "formed": ["O133–Si171", "Si171–F268", "O248–H269"]}, "barrier_eV": {"HSE06": 1.8, "HISS": 1.88, "r²SCAN": 1.63, "r²SCAN+rVV10": 1.6, "RPBE": 1.82}, "reverse_barrier_eV": {"HSE06": 1.07, "HISS": 1.12, "r²SCAN": 1.01, "r²SCAN+rVV10": 1.01, "RPBE": 1.08}, "reaction_energy_eV": {"HSE06": 0.72, "HISS": 0.77, "r²SCAN": 0.62, "r²SCAN+rVV10": 0.59, "RPBE": 0.73}, "eV over the neutral site alone and HF in the gas": {"start": {"HSE06": -0.28, "HISS": -0.32, "r²SCAN": -0.43, "r²SCAN+rVV10": -0.58, "RPBE": -0.08}, "top": {"HSE06": 1.51, "HISS": 1.57, "r²SCAN": 1.19, "r²SCAN+rVV10": 1.01, "RPBE": 1.74}, "end": {"HSE06": 0.44, "HISS": 0.45, "r²SCAN": 0.19, "r²SCAN+rVV10": 0.01, "RPBE": 0.66}}, "agreement_of_the_functionals": {"spread_of_the_barrier": "0.28 eV, or 16% of HSE06's barrier", "all_give_the_reaction_energy_one_sign": true}, "paths": {"HSE06": {"distance_along_it_angstrom": [0.0, 2.21, 3.47, 6.0, 8.24, 10.19, 12.73], "uncorrected_energy_eV": [0.0, 0.11, 0.21, 0.89, 1.8, 0.69, 0.72], "lengths_angstrom": {"O133–Si171": [2.39, 2.4, 1.67, 1.66, 1.63, 1.69, 1.7], "Si171–O248": [1.7, 1.7, 2.58, 2.51, 2.65, 2.91, 2.97], "Si171–F268": [3.87, 4.41, 4.7, 3.02, 2.11, 1.64, 1.63], "O248–H269": [4.85, 4.7, 5.04, 3.55, 1.42, 0.97, 1.01], "F268–H269": [0.94, 0.93, 0.93, 0.94, 1.02, 2.84, 4.13]}}, "r²SCAN": {"distance_along_it_angstrom": [0.0, 2.21, 3.2, 5.75, 8.03, 10.09, 12.52], "uncorrected_energy_eV": [0.0, 0.15, 0.28, 0.86, 1.62, 0.55, 0.62], "lengths_angstrom": {"O133–Si171": [2.41, 2.42, 1.91, 1.66, 1.63, 1.69, 1.7], "Si171–O248": [1.7, 1.7, 1.99, 2.54, 2.7, 2.92, 2.97], "Si171–F268": [3.9, 4.29, 4.67, 3.01, 2.15, 1.65, 1.64], "O248–H269": [4.9, 4.65, 4.9, 3.58, 1.43, 0.97, 1.02], "F268–H269": [0.95, 0.93, 0.94, 0.94, 1.03, 2.83, 4.11]}}}, "hydrogen's_vibrations_in_r²SCAN": {"moving_atoms_with_all_others_held": ["H269"], "harmonic_modes_per_cm": {"start": [679, 744, 3448], "top": [1073, 1141, 2093], "end": [859, 1344, 2685]}, "note": "The top's unstable mode needs atoms that are held here, so it isn't among these, and the top's zero-point term keeps a mode too many.", "zero_point_energy_to_add_eV": {"barrier": {"H": -0.035, "D": -0.025}, "reverse_barrier": {"H": -0.036, "D": -0.025}, "reaction_energy": {"H": 0.001, "D": 0.001}}}, "rates": {"about": "Estimates as (kT/h) exp(−barrier/kT), with any zero-point term above, and with no entropy or tunnelling. They are for atoms that already lie as at that end, so the supply of a reactant isn't in them. A barrier under 0.15 eV has none, nor has a path with no top between its ends, or an end that is held or that lies over a dip. The isotope ratio is from the harmonic partition functions of the modes above. An error of 0.1 eV is a factor of 18 at 125 °C, and of 6 at 400 °C.", "forward at 125 °C": {"log10_per_second": {"HSE06": -9.4, "HISS": -10.4, "r²SCAN": -7.3, "r²SCAN+rVV10": -6.9, "RPBE": -9.7}, "spread_in_decades": 3.5, "rate_over_that_with_D_for_every_moving_H": 1.5}, "forward at 400 °C": {"log10_per_second": {"HSE06": -0.1, "HISS": -0.7, "r²SCAN": 1.2, "r²SCAN+rVV10": 1.4, "RPBE": -0.2}, "spread_in_decades": 2.1, "rate_over_that_with_D_for_every_moving_H": 1.3}, "reverse at 125 °C": {"log10_per_second": {"HSE06": -0.2, "HISS": -0.8, "r²SCAN": 0.6, "r²SCAN+rVV10": 0.6, "RPBE": -0.3}, "spread_in_decades": 1.4, "rate_over_that_with_D_for_every_moving_H": 1.4}, "reverse at 400 °C": {"log10_per_second": {"HSE06": 5.4, "HISS": 5.0, "r²SCAN": 5.9, "r²SCAN+rVV10": 5.9, "RPBE": 5.3}, "spread_in_decades": 0.9, "rate_over_that_with_D_for_every_moving_H": 1.2}}, "electrons_in_HSE06": {"gap of monoclinic HfO₂, eV": 5.68, "start": {"iao_charges": {"F268": -0.53, "H269": 0.46, "Si171": 1.77, "O248": -0.88}}, "top": {"iao_charges": {"F268": -0.46, "H269": 0.42, "Si171": 1.76, "O248": -0.92}}, "end": {"iao_charges": {"F268": -0.57, "H269": 0.36, "Si171": 1.79, "O248": -0.83}}}, "ends_in_HSE06": {"start": [{"atom": "F268", "bonds_angstrom": {"H269": 0.941}}, {"atom": "H269", "bonds_angstrom": {"F268": 0.941}}, {"atom": "Si171", "bonds_angstrom": {"O142": 1.566, "O135": 1.631, "O253": 1.644, "O248": 1.701}, "bond_angles_degrees": [98.1, 103.1, 107.6, 109.6, 113.9, 122.1]}, {"atom": "O248", "bonds_angstrom": {"Si189": 1.692, "Si171": 1.701, "Hf48": 2.324}, "bond_angles_degrees": [91.0, 116.2, 152.9]}], "end": [{"atom": "F268", "bonds_angstrom": {"Si171": 1.634}}, {"atom": "H269", "bonds_angstrom": {"O248": 1.012}}, {"atom": "Si171", "bonds_angstrom": {"O142": 1.625, "F268": 1.634, "O135": 1.688, "O133": 1.7, "O253": 1.846}}, {"atom": "O248", "bonds_angstrom": {"H269": 1.012, "Si189": 1.666, "Hf48": 2.401}, "bond_angles_degrees": [95.8, 103.4, 126.3]}]}, "near_atoms_in_HSE06_angstrom": {"start": {"H269": [-2.01, 2.04, 0.54], "F268": [-1.81, 1.63, 1.36], "O248": [1.94, -0.3, -1.03], "Si171": [1.17, 1.21, -1.07], "O267": [-1.33, -1.52, 1.11], "O135": [-0.29, 1.0, -1.76], "O142": [1.1, 1.62, 0.44], "Si189": [2.2, -1.84, -0.38], "O192": [0.75, 1.06, 2.92], "Hf44": [-0.51, -0.69, -3.08], "Si186": [1.8, 1.69, 1.88], "O242": [0.97, -2.4, 0.45], "O232": [3.3, -1.63, 0.77], "O133": [0.45, 3.48, -1.34], "O191": [0.06, -2.32, -2.28], "O253": [2.17, 1.96, -2.13], "O121": [1.48, -0.27, -3.55], "O266": [-2.37, 2.85, -0.91], "O244": [2.5, -2.94, -1.53], "Hf50": [-1.28, 2.69, -2.59], "O231": [1.95, 3.27, 2.17], "Hf48": [3.29, 0.3, -2.82], "O233": [4.37, -1.23, -1.74], "Hf49": [0.9, -3.99, -2.71], "Si166": [-3.73, 3.69, -0.68], "O260": [-3.92, 3.5, 0.91]}, "top, those over 0.1 Å from the start": {"H269": [0.0, 0.0, 0.0], "F268": [-0.43, 0.87, 0.33], "O248": [0.82, -0.81, -0.84], "Si171": [0.89, 1.84, -0.99], "O267": [-1.2, -1.62, 1.2], "O135": [-0.28, 1.23, -1.98], "O142": [1.91, 1.49, 0.19], "Si189": [1.8, -1.97, -0.26], "O192": [0.84, 0.81, 2.61], "Hf44": [-0.41, -0.74, -2.85], "Si186": [2.0, 1.6, 1.81], "O242": [1.07, -2.92, 0.83], "O232": [2.95, -1.26, 0.64], "O133": [0.3, 3.35, -0.84], "O191": [-0.19, -2.6, -2.49], "O253": [2.06, 2.14, -2.2], "O121": [1.53, -0.35, -3.4], "O266": [-2.48, 2.8, -1.04], "O244": [2.33, -2.98, -1.45], "Hf50": [-1.42, 2.77, -2.71], "O231": [1.83, 3.18, 2.11], "Hf48": [3.26, 0.48, -2.85], "O233": [4.21, -1.13, -1.78], "Hf49": [0.96, -4.09, -2.7]}, "end, those over 0.1 Å from the start": {"H269": [1.15, -1.31, -1.58], "F268": [-0.3, 1.99, 0.42], "O248": [1.86, -0.85, -1.03], "Si171": [0.77, 1.91, -0.81], "O267": [-1.03, -1.56, 0.96], "O135": [-0.34, 1.15, -1.84], "O142": [1.97, 1.44, 0.17], "Si189": [2.36, -2.22, -0.21], "O192": [0.83, 0.8, 2.59], "Hf44": [-0.59, -0.58, -3.07], "Si186": [2.03, 1.52, 1.78], "O242": [1.2, -2.9, 0.67], "O232": [3.41, -1.74, 0.89], "O133": [0.48, 3.53, -1.23], "O191": [0.17, -2.21, -2.24], "O253": [2.01, 2.06, -2.17], "O121": [1.4, -0.21, -3.52], "O266": [-2.43, 2.88, -1.03], "O244": [2.59, -3.27, -1.43], "Hf50": [-1.42, 2.73, -2.69], "O231": [1.97, 3.11, 2.13], "Hf48": [3.13, 0.37, -2.65]}}, "other_routes_in_r²SCAN": ["Its start relaxed to quite another structure.", "Its top lies 0.12 eV over the given one's, and in it Si171–O248 doesn't change as named and Si171–F268 doesn't change as named.", "Its top lies 0.00 eV over the given one's, and in it Si171–O248 doesn't change as named."], "run_times": ["r²SCAN relaxation in our DFT code (267 atoms): 128 s on 16 vCPUs (AMD EPYC).", "r²SCAN single point with a search for lower states in our DFT code, 4 runs (267 to 269 atoms): 174 to 305 s each on 32 vCPUs (AMD EPYC, Intel Xeon).", "sketches of the reaction's routes from a model of springs: 5 s on 2 vCPUs (AMD EPYC).", "searches for saddles and their ends with a learned potential, and not DFT (269 atoms): 82 s on one shared H100.", "r²SCAN single point in our DFT code, 4 runs (269 atoms): 107 to 187 s each on 16 vCPUs (AMD EPYC, AMD EPYC 9755, Intel Xeon).", "r²SCAN relaxation of a reaction's end in our DFT code, 8 runs (269 atoms): 205 to 715 s each on 16 vCPUs (AMD EPYC, AMD EPYC 9755, Intel Xeon).", "search of the reaction's routes with the learned potential PET-MAD (269 atoms): 1,107 s on 16 vCPUs (AMD EPYC).", "r²SCAN elastic band in our DFT code, 3 runs (269 atoms): 675 to 1,100 s each on 32 vCPUs (AMD EPYC).", "HSE06 relaxation in our DFT code (267 atoms): 445 s on 32 vCPUs (AMD EPYC).", "HSE06 single point with a search for lower states in our DFT code (267 atoms): 61 s on one H200.", "HSE06 relaxation of a reaction's end in our DFT code (269 atoms): 27 s on one H100.", "HSE06 relaxation of a reaction's end in our DFT code (269 atoms): 298 s on 32 vCPUs (AMD EPYC).", "HSE06 elastic band in our DFT code (269 atoms): 185 s on one H100.", "HSE06 single point with a search for lower states in our DFT code, 3 runs (269 atoms): 65 to 66 s each on one H100.", "HISS single point with a search for lower states in our DFT code, 3 runs (269 atoms): 81 to 83 s each on one H100.", "HISS single point with a search for lower states in our DFT code (267 atoms): 89 s on one H200.", "RPBE single point with a search for lower states in our DFT code, 4 runs (267 to 269 atoms): 93 to 218 s each on 32 vCPUs (AMD EPYC, Intel Xeon).", "r²SCAN+rVV10 single point with a search for lower states in our DFT code, 4 runs (267 to 269 atoms): 125 to 294 s each on 32 vCPUs (AMD EPYC, Intel Xeon).", "r²SCAN displacements of hydrogen in our DFT code, 3 runs (269 atoms): 280 to 456 s each on 16 vCPUs (AMD EPYC, AMD EPYC 9755)."]}